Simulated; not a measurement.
{"formula": "Sr3Re2O9", "space_group": "R-3m", "property": "Bader charges", "method": {"name": "r²SCAN, with Bader's analysis of the density", "program": "our DFT code", "known_error": "In our tests on over 100 crystals, our DFT code's and VASP's mean charges of an element differed by 0.01 e in the median, and by about 0.3 e at most, in perchlorates, where our DFT code's match a calculation with all the electrons."}, "notes": ["Sites are numbered by element in the order of the structure's list, and are given only where an element's atoms differ by 0.05 e or more.", "A Bader charge is not an oxidation state: in a salt it's usually smaller, and in an alloy it also counts how the atoms share the space.", "Our own script averages the atoms' charges, and gives any maximum of the density on a bond between two like atoms of a non-metal or metalloid to those atoms.", "Electrons between the atoms, as in an electride, count as an atom's unless the density has a maximum there.", "The values leave out spin–orbit coupling."], "structure": {"cell": {"a": 5.522, "c": 20.062}, "sites": [["Sr", "3a", 0, 0, 0], ["Sr", "6c", 0, 0, 0.2084], ["Re", "6c", 0, 0, 0.3936], ["O", "9e", 0.5, 0, 0], ["O", "18h", 0.1643, 0.8357, 0.5598]], "relaxed_in": "r²SCAN", "starting_structure": "a calculated one, made by putting other elements into a structure from the Materials Project or the Crystallography Open Database and relaxing it with the learned potential PET-OMat"}, "values": {"mean_charges_e": {"Sr": 1.66, "Re": 2.79, "O": -1.17}, "charges_of_unlike_sites_e": {"O1": -1.26, "O2": -1.13}, "mean_basin_volumes_Å3": {"Sr": 15.7, "Re": 9.3, "O": 12.3}}, "ground_state": {"method": "r²SCAN", "program": "our DFT code", "energy_above_hull_meV_per_atom": 7, "magnetic_order": "none"}, "run_times": {"this_property": ["Our DFT code, r²SCAN single point with Bader charges (14 atoms, 675 k-points): 12 s on 16 vCPUs (Intel Xeon)."]}}